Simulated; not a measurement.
{"formula": "CuCoAlSe4", "space_group": "P4_122", "property": "band gap", "method": {"name": "HSE06, without phonons or spin–orbit coupling", "program": "dft", "known_error": "In our tests HSE06 closed several narrow gaps, of up to 0.3 eV, and an optical one of 0.75 eV. A zero can also be false where the real crystal has a lower symmetry."}, "notes": ["The calculation keeps the crystal's symmetry, so it could miss a gap that needs orbitals or charges to order, or atoms to pair."], "structure": {"cell": {"a": 7.229, "c": 10.179}, "sites": [["Cu", "4c", 0.2419, 0.2419, 0.375], ["Co", "4a", 0, 0.2472, 0], ["Al", "4b", 0.5, 0.2517, 0], ["Se", "8d", 0.0186, 0.2384, 0.7658], ["Se", "8d", 0.2384, 0.4799, -0.0008]], "relaxed_in": "r²SCAN", "starting_structure": "a calculated one from the Open Quantum Materials Database"}, "values": {"band_gap_eV": 0.0}, "ground_state": {"method": "r²SCAN", "program": "dft", "energy_above_hull_meV_per_atom": 36, "band_gap_eV": 0.0, "magnetic_order": "none"}, "notes_on_the_results": {"notes": ["The remaining notes are on the crystal's structure and ground state.", "The ground state's Fermi level lies about 0.6 eV below a gap of about 0.7 eV, with 4 holes between them for every 28 atoms."]}, "run_times": {"this_property": ["HSE06 single point with band energies (28 atoms, 32 k-points, bands at 3 k-points): 2.8 min on 32 vCPUs (Intel Xeon).", "HSE06 single point (28 atoms, 32 k-points): 95 s on 32 vCPUs (Intel Xeon).", "Together these used 2.3 vCPU-hours."]}}